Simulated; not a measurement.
{"formula": "CaCoRuO6", "space_group": "P312", "property": "a calculation that gave no result", "of": {"calculation": "magnetocrystalline anisotropy", "settings": {"functional": "r2SCAN", "self-consistent": false}}, "method": {"name": "magnetocrystalline anisotropy, for the crystal as relaxed in r²SCAN+U (U = 2.3 eV on Co)", "program": "dft"}, "notes": ["The remaining notes are on the crystal's structure and ground state.", "r²SCAN+U can choose the wrong magnetic order, or give one to a crystal that really has none."], "caution": "The crystal's structure or ground state is in some doubt; see the notes after the results.", "structure": {"cell": {"a": 4.986, "c": 4.964}, "sites": [["Ca", "1a", 0, 0, 0], ["Co", "1d", "1/3", "2/3", 0.5], ["Ru", "1f", "2/3", "1/3", 0.5], ["O", "6l", 0.003, 0.3816, 0.7089]], "relaxed_in": "r²SCAN+U (U = 2.3 eV on Co)", "starting_structure": "a calculated one from the Alexandria database"}, "ground_state": {"method": "r²SCAN+U", "program": "dft", "energy_above_hull_meV_per_atom": 72, "magnetic_order": "antiferromagnetic"}, "notes_on_the_results": {"notes": ["The anisotropy is not settled, since second variation couldn't be solved, and self-consistent runs alone aren't made for an order of so low a symmetry. The finest k-mesh has 90 points, with a smearing of 0.05 eV.", "The remaining notes are on the crystal's structure and ground state.", "The crystal has moments on Ru, which has no U, and in our tests on such compounds so narrow a gap in r²SCAN+U was typically a seventh of HSE06's.", "The ground state leaves out spin–orbit coupling, which is strong on Ru, and can change or remove the moments, and with them the order and any gap."]}, "run_times": {"this_calculation": ["r²SCAN single point with force-theorem magnetic anisotropy, stopped by an error (18 atoms, 90 k-points, spin-polarised): 61 s on 16 vCPUs (AMD EPYC).", "r²SCAN single point (18 atoms, 90 k-points, spin-polarised): 26 s on 16 vCPUs (AMD EPYC).", "pymatgen, Ewald sums of magnetic dipoles: 2 s on 4 vCPUs (AMD EPYC).", "Together these used 23 vCPU-minutes."]}}